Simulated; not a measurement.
{"formula": "AgVO3", "space_group": "C2/m", "property": "refractive index and optical absorption", "method": {"name": "r²SCAN by independent particles, moved to HSE06's gap, without excitons, local fields, phonons or spin–orbit coupling", "program": "dft", "known_error": "In our tests on 54 crystals with direct gaps over 1.2 eV, it missed the refractive index measured below the gap by 3% on average, while Abbe numbers were about a quarter too high, and absorption near the edge was often only half the measured."}, "notes": ["The onsets share the error of HSE06's gap. In our tests on 25 oxides of early transition metals to which it gave 2 to 4 eV, HSE06 missed the measured gap, mostly an edge of absorption, by 0.4 eV on average, and was usually too wide.", "Coordinates of k are in the reciprocal axes of the conventional cell.", "The remaining notes are on the crystal's structure and ground state.", "r²SCAN puts Cu's and Ag's filled d levels too high, so such a compound's gap is typically 0.8 to 1.5 eV too narrow, and can close."], "structure": {"cell": {"a": 12.654, "b": 6.539, "c": 6.305, "beta": 94.39}, "sites": [["Ag", "8j", 0.1044, 0.2495, 0.1179], ["V", "4i", 0.1194, 0, 0.5847], ["V", "4i", 0.3452, 0, 0.3496], ["O", "4i", 0.0073, 0, 0.7161], ["O", "4i", 0.2095, 0, 0.3023], ["O", "4i", 0.2159, 0, 0.7692], ["O", "4i", 0.4033, 0, 0.1176], ["O", "8j", 0.1167, 0.2829, 0.5087]], "relaxed_in": "r²SCAN", "starting_structure": "a calculated one from the Open Quantum Materials Database"}, "values": {"refractive_index_at_long_wavelengths": 2.31, "electronic_permittivity": 5.32, "refractive_index_at_589_nm": 2.43, "refractive_index_at_589_nm_by_polarisation": {"along b": 2.35, "at 18° from c": 2.37, "at 14° from a": 2.56}, "birefringence_at_long_wavelengths": 0.164, "birefringence_at_589_nm": 0.206, "abbe_number": 13, "onset_of_direct_absorption_at_1_per_μm_eV": 3.42, "onset_above_band_gap_eV": 0.1, "onset_of_direct_absorption_at_10_per_μm_eV": 3.59, "direct_absorption_at_589_nm_per_μm": 0, "efficiency_of_an_ideal_solar_cell_0.5_μm_thick_by_direct_absorption_percent": 1.6}, "ground_state": {"method": "r²SCAN", "program": "dft", "energy_above_hull_meV_per_atom": 19, "magnetic_order": "none"}, "notes_on_the_results": {"notes": ["Every transition is moved up by 1.17 eV, which makes the least direct gap 3.38 eV, as in HSE06. The band gap in HSE06 is 3.32 eV, and without phonons nothing is absorbed between the two.", "The transition across r²SCAN's least direct gap, at the zone-boundary point k = (1, 0, −0.5), is forbidden or nearly so: its Kane energy 2|p|²/m is under 0.01 eV. The first transition at that point whose mean Kane energy is 1 eV or more lies 1.88 eV higher.", "Some polarisation reaches 1 per μm at 3.39 eV, and at 3.59 eV all of them do, a spread of 0.20 eV. The first polarisation lies at 17° from a and the last at 31° from c, 81° apart.", "Up to 10 eV, the mean ε₂, smoothed by 0.1 eV, has peaks of 5.6 at 4.9 eV and 6.0 at 6.5 eV.", "The remaining notes are on the crystal's structure and ground state.", "The crystal lies 19 meV per atom above another structure of this formula, one from the Materials Project in space group Cm."]}, "run_times": {"this_property": ["HSE06 single point with band energies (20 atoms, 48 k-points, bands at 6 k-points): 65 s on 16 vCPUs (Intel Xeon).", "r²SCAN single point with independent-particle optics (20 atoms, 72 k-points, 36-point k-mesh for the optics, 178 bands, k·p interpolation between the k-points): 2.5 min on 4 vCPUs (Intel Xeon).", "r²SCAN single point with independent-particle optics (20 atoms, 72 k-points, 1 k-point for the optics, 49 empty bands): 49 s on 4 vCPUs (Intel Xeon).", "Together these used 31 vCPU-minutes."]}}